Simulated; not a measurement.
{"formula": "Ge4SeS3", "space_group": "P-1", "property": "a dopant's or impurity's charge states, levels and formation energy", "of": {"defect": "Te on S's site", "site": ["S", "2i", 0.1939, 0.2135, 0.657]}, "series": ["Guests on S's site in Ge4SeS3 (P-1)", "Te on S's site in different crystals"], "results": {"r²SCAN+rVV10": {"method": {"name": "r²SCAN+rVV10 supercell at one k-point, searched from several starting structures in PBEsol, corrected for its size, and set against HSE06's band edges, with the energies of the states that are stable or nearly so from a larger supercell of 144 atoms at four k-points", "program": "VASP 6.6.1 for the supercells and the alignment of the band edges, and our DFT code for the host's permittivities, gap in HSE06 and competing phases, with our own scripts for the search, the relaxations and the size correction", "known_error": "As it's run here, against 16 measured levels of s and p elements on a site (12 in Si or Ge), this method was 0.09 eV off on average, or 7% of the gap (34% at worst), where guessing mid-gap is 31% off. That passed our mark. It gave no value for 2 more. The tests of the method as it's run here weren't blind: the calculation, and our rules for which values count, were refined after results on those cases had been seen, though nothing was fitted to them. Formation energies were checked only for 8 interstitial 3d metals in Si, and were 0.43 eV (16%) from measured ones on average, and mostly too low.", "formation_energies": "They are VASP's, all raised by 0.02 eV, which is our DFT code's difference from it on single points at a charge of 0, each with its own elements. That is because VASP's PAW files here are lighter."}, "values": {"host_band_gap_in_HSE06_eV": 1.62, "stable_charges": [0], "transition_levels": [], "formation_energy_with_fermi_level_at_valence_band_top_eV": {"0": 0.3}, "formation_energy_with_fermi_level_in_mid_gap_eV": 0.3, "growth_for_these_energies": {"favours_the_defect": "most", "chemical_potentials_from_elements_at_0_K_eV": {"Te": -0.13, "S": -0.6}, "in_equilibrium_with": ["the phases into which the crystal would decompose, in its place", "elemental Ge", "solid GeTe from Alexandria", "solid GeS₂ from the Materials Project"]}}, "bader_charges": {"method": "Bader's partition of r²SCAN+rVV10's density in our DFT code, on VASP's structures and spins, in units of e. They are usually much smaller than formal charges.", "by_the_cell's_charge": {"0": {"guest": -0.39, "atom_that_it_replaces": -0.86, "nearest_neighbours": [{"element": "Ge", "count": 3, "mean_charge": 0.69, "in_the_perfect_crystal": 0.82}]}}}, "second_code": {"method": "Our DFT code repeated the stable states in r²SCAN+rVV10 as single points on VASP's structures and spins, with its own PAW files and its own energies of the elements. It then searched each for a lower electronic state, with the spin free and the atoms held. The structures, the band edges, any change in a larger supercell and any hydrogen-like estimate are taken from the first calculation, so those aren't checked.", "formation_energy_from_the_elements_in_mid_gap": {"VASP_eV": 0.75, "dft_eV": 0.77, "difference_as_percent": 2.4}, "search_by_charge": {"0": "It found no state more than 0.05 eV lower."}}}, "HSE06": {"method": {"name": "HSE06 supercell at one k-point, with the atoms relaxed from where r²SCAN+rVV10 left them after a search in PBEsol, and corrected for its size, with r²SCAN+rVV10's changes of energy in a larger supercell of 144 atoms at four k-points", "program": "Our DFT code, after the semilocal runs in VASP 6.6.1, with our own scripts for the search, the relaxations and the size correction", "known_error": "As it's run here, against 18 measured levels of s and p elements on a site (13 in Si or Ge), this method was 0.08 eV off on average, or 9% of the gap (36% at worst), and mostly too high, where guessing mid-gap is 32% off. That passed our mark. The tests of the method as it's run here weren't blind: the calculation, and our rules for which values count, were refined after results on those cases had been seen, though nothing was fitted to them."}, "values": {"host_band_gap_eV": 1.64, "stable_charges": [0], "transition_levels": []}}, "DD-RSH-CAM": {"method": {"name": "DD-RSH-CAM supercell at one k-point, with the atoms relaxed from where r²SCAN+rVV10 left them after a search in PBEsol, and corrected for its size, with r²SCAN+rVV10's changes of energy in a larger supercell of 144 atoms at four k-points", "program": "Our DFT code, after the semilocal runs in VASP 6.6.1, with our own scripts for the search, the relaxations and the size correction", "known_error": "As it's run here, against 16 measured levels of s and p elements on a site (13 in Si or Ge), this method was 0.10 eV off on average, or 10% of the gap (42% at worst), and mostly too high, where guessing mid-gap is 31% off. That passed our mark. It gave no value for 2 more. The tests of the method as it's run here weren't blind: the calculation, and our rules for which values count, were refined after results on those cases had been seen, though nothing was fitted to them."}, "values": {"host_band_gap_eV": 1.57, "stable_charges": [0], "transition_levels": []}}}, "agreement": "The functionals r²SCAN+rVV10, HSE06 and DD-RSH-CAM agree that this defect stays neutral, with no donor or acceptor level. These results aren't independent: the hybrids start from r²SCAN+rVV10's structures and spins, or from each other's, and try no other charge, and r²SCAN+rVV10 takes HSE06's band edges.", "formation_energy_from_the_elements_in_mid_gap": {"about": "The guest comes from its element at 0 K, and any atom that it replaces returns to its own, so no compound limits their chemical potentials. The Fermi level is in the middle of HSE06's gap, and each method has its own lowest charge there. The elements have r²SCAN's structures and magnetic orders in each method, but for weak moments and moves worth under 0.05 eV, and any change that r²SCAN found in a larger supercell is added in each. Unless it's noted otherwise, the r²SCAN and rev-vdW-DF2 values are VASP's, shifted by our DFT code's difference from it on single points in r²SCAN. The HSE06 value comes from the same code and supercells as its levels, with no dispersion forces. The rev-vdW-DF2 value comes from single points in VASP on r²SCAN's structures and spins, at each charge within 0.5 eV of the lowest in r²SCAN. HSE06's and rev-vdW-DF2's formation energies haven't been checked against measurements.", "r²SCAN+rVV10": {"program": "VASP, shifted towards our DFT code", "charge": 0, "energy_eV": 0.77}, "HSE06": {"program": "our DFT code", "charge": 0, "energy_eV": 0.68, "by_charge_with_fermi_level_at_valence_band_top_eV": {"0": 0.68}}, "rev-vdW-DF2": {"program": "VASP, shifted towards our DFT code", "charge": 0, "energy_eV": 0.78}, "agreement": {"on_the_sign": "they agree", "spread_eV": 0.1, "spread_as_percent_of_the_mean_size": 13}}, "explaining_quantities": {"about": "These are for the first supercell, and the charges that came out stable, except those whose energy is only an estimate. Each functional relaxes from the last one's structure, and stops once it's predicted to gain under 8 meV more (16 in r²SCAN, after its first step), so distances may be a few hundredths of an Å off its own minimum, or still the last one's. One k-point can split bonds that should be equal, by as much as 6% for a soft centre in a narrow gap, and so a splitting of that size doesn't show a real distortion. A guest's move off its site may be false too. Orbitals are Kohn–Sham ones at the supercell's one k-point, which misses the band edges, and count from that functional's own valence-band top with no correction for the cell's charge, so they aren't transition levels. The nearest atoms needn't all be bonded.", "host_band_edges_on_r²SCAN+rVV10's_structure_with_the_mean_potentials_aligned": {"r²SCAN+rVV10": {"valence_band_top_eV": 0.0, "conduction_band_bottom_eV": 1.24}, "HSE06": {"valence_band_top_eV": -0.19, "conduction_band_bottom_eV": 1.43}}, "host_static_permittivity_in_r²SCAN_principal_values": [16.8, 17.2, 20.9], "r²SCAN+rVV10": {"moments_and_shares": "within VASP's atomic spheres", "nearest_atoms_of_the_replaced_atom_Å": {"Ge": [2.42, 2.42, 2.45]}, "by_charge": {"0": {"no_atom_moved_in_this_functional": true, "nearest_atoms_Å": {"Ge": [2.71, 2.72, 2.77, 3.33, 3.35, 3.36]}, "guest_off_its_site_Å": 0.19, "largest_move_of_a_host_atom_Å": 0.28, "the_cell's_moment_μB": 0, "highest_filled_orbital": {"eV": -0.15, "percent_on_the_guest": 7}, "lowest_empty_orbital": {"eV": 1.32, "percent_on_the_guest": 1}}}}, "HSE06": {"moments_and_shares": "Hirshfeld's and Voronoi's, in our DFT code", "nearest_atoms_of_the_replaced_atom_Å": {"Ge": [2.42, 2.42, 2.44]}, "by_charge": {"0": {"nearest_atoms_Å": {"Ge": [2.7, 2.7, 2.75, 3.32, 3.34, 3.35]}, "guest_off_its_site_Å": 0.21, "largest_move_of_a_host_atom_Å": 0.26, "the_cell's_moment_μB": 0, "highest_filled_orbital": {"eV": -0.15, "percent_on_the_guest": 7}, "lowest_empty_orbital": {"eV": 1.71, "percent_on_the_guest": 1}}}}, "DD-RSH-CAM": {"moments_and_shares": "Hirshfeld's and Voronoi's, in our DFT code", "nearest_atoms_of_the_replaced_atom_Å": {"Ge": [2.42, 2.42, 2.45]}, "by_charge": {"0": {"nearest_atoms_Å": {"Ge": [2.71, 2.71, 2.77, 3.32, 3.34, 3.34]}, "guest_off_its_site_Å": 0.21, "largest_move_of_a_host_atom_Å": 0.27, "the_cell's_moment_μB": 0, "highest_filled_orbital": {"eV": -0.14, "percent_on_the_guest": 7}, "lowest_empty_orbital": {"eV": 1.66, "percent_on_the_guest": 1}}}}}, "structure": {"host": {"relaxed_in": "r²SCAN+rVV10", "relaxed_by": "our DFT code", "cell": {"a": 5.773, "b": 5.773, "c": 11.269, "alpha": 101.96, "beta": 101.63, "gamma": 101.46}, "sites": [["Ge", "2i", 0.1141, 0.2519, 0.1172], ["Ge", "2i", 0.2436, 0.6238, 0.6297], ["Ge", "2i", 0.2426, 0.8629, 0.371], ["Ge", "2i", 0.3783, 0.2491, 0.8775], ["Se", "2i", 0.299, 0.2985, 0.3499], ["S", "2i", 0.1939, 0.2135, 0.657], ["S", "2i", 0.2077, 0.6946, 0.1495], ["S", "2i", 0.2966, 0.8087, 0.8512]], "starting_structure": "an ordered model of a disordered alloy, made by putting other elements into a structure from the Materials Project or the Crystallography Open Database and relaxing it with the learned potential PET-OMat"}, "defect_in_r²SCAN+rVV10": {"supercell_vectors_Å": [[2.353, -11.303, 0.0], [-11.546, -0.059, -0.001], [-3.515, 2.827, -10.665]], "the_16_nearest_atoms_from_the_guest_by_charge_Å": {"0": [["Ge", -0.2, 2.7, -0.13], ["Ge", -2.69, -0.35, -0.14], ["Ge", 0.57, -0.4, 2.68], ["Ge", 1.3, -1.06, -2.88], ["Ge", 0.96, -3.2, -0.08], ["Ge", 3.35, -0.24, -0.09], ["Se", 1.16, 1.47, -3.16], ["S", -1.07, -1.46, -3.2], ["Se", -2.33, -2.84, 0.11], ["S", 0.61, -2.81, 2.3], ["S", -2.92, 0.04, 2.25], ["Se", 2.32, 2.9, 0.1], ["S", -0.57, 2.91, 2.25], ["S", 2.93, 0.07, 2.29], ["Ge", -2.1, 1.8, -2.88], ["Se", 3.45, -2.76, 0.1]]}}}, "notes": {"on all the methods": ["Charges from +2 to −2 were calculated, in a supercell of 64 atoms whose images lie 11.5 Å apart. There, at one mean-value k-point, away from Γ, VASP relaxed 78 defect structures with PBEsol, and then, with r²SCAN+rVV10, the best at each charge that the defect held. A relaxation stops, often at its first step in the second functional, once it is predicted to gain under 4 meV more in the first or 8 meV in the second (16 after its first step), and that gain is counted. One that runs out of steps may have up to 50 meV left. The size correction (after Kumagai and Oba) uses a static permittivity of 17 to 21 by axis. Of the structures in PBEsol, 4 began from random distortions on the reported site, at a charge of 0. Where PBEsol left other forms near the best there, the lowest few were relaxed in r²SCAN+rVV10 too. That stage found no clearly lower state that is counted. Each of three sites of S had its own search through the charges. The numbers here are for the site S1, on which the defect costs least in r²SCAN+rVV10, to within 0.1 eV, in mid-gap.", "The levels on the other sites are only for information, and are from r²SCAN+rVV10's energies in the first supercell, counted from HSE06's valence-band top. On S2 it costs 0.01 eV more in mid-gap, and has no level in the gap. On S3 it costs 0.02 eV more in mid-gap, and has no level in the gap.", "An electron that might trap itself beside it wasn't sought.", "Only the nearest neighbours are listed, so longer bonds may be left out.", "An element's sites are numbered in the order in which the structure lists them.", "Every value leaves out spin–orbit coupling, which in r²SCAN+rVV10 hardly changes the host's gap.", "The host was relaxed with its symmetry kept. On a coarser k-mesh that both codes took, VASP's gap with the supercell's PAW files differs from our DFT code's in HSE06 by +0.005 eV (+0.3%), and in DD-RSH-CAM by +0.045 eV (+2.9%). The conduction-band bottom is set by our DFT code's gap, so depths below it from VASP's cells would change by as much against VASP's own.", "DD-RSH-CAM's share of exact exchange comes from the electronic permittivity in r²SCAN, and wasn't made self-consistent. Fitted to the screening in the random-phase approximation on r²SCAN's bands, its inverse range is 1.26 Å⁻¹.", "The search can still miss a lower structure. In 91 settled defects of a random sample, twelve further random starting structures at each charge that they held lowered the least energy at some Fermi level by over 0.1 eV in 11, in r²SCAN's first supercell. The median of those falls was 0.4 eV (17% of the gap), and the largest 1.9 eV. Counting unstable charges too, 27 of 424 states fell by over 0.1 eV. This record's values include no such further random structures.", "To scale any error here, 0.1 eV is 6.2% of this crystal's gap in HSE06. The tests and other runs of ours that the methods' notes cite mostly used earlier builds of the programs."], "on r²SCAN+rVV10": ["Aligned by the mean electrostatic potential, HSE06's valence-band top lies 0.19 eV below r²SCAN+rVV10's, and its conduction-band bottom 0.19 eV above r²SCAN+rVV10's, whose gap is 1.24 eV with the supercell's settings. Unless it is said below, a deep level stays put while those edges move, so its depth changes by that edge's shift.", "With r²SCAN+rVV10, VASP also relaxed the states that are stable or nearly so in a larger supercell, of 144 atoms whose images lie 15.3 Å apart, and corrected them likewise. That changed their energies by 0.00 eV at 0. In that cell they and the perfect crystal were last relaxed with four k-points in place of one, which by itself changed their energies by up to 0.01 eV. The results include those changes, while the structures are the first cell's. Any other charge takes the change of the nearest one that was repeated. Counting from the valence-band top, the first cell alone gave no level in the gap.", "The defect is neutral at every Fermi level, with no level in the gap.", "At a charge of 0, it has 3 Ge at 2.71 to 2.77 Å, where S had 3 Ge at 2.41 to 2.45 Å.", "These energies put the crystal 27 meV per atom above its competing phases of other formulas, which is within the functional's error, so it is taken as level with them, which narrows the chemical potentials' range or fixes them.", "The supercell's shape and volume were held, and the strain around this Te reaches its images, so the formation energies may be too high or too low.", "The chemical potentials rest on energies at 0 K in r²SCAN+rVV10, by our DFT code, of the elements, the host and any competing phases, each relaxed within its symmetry and searched for lower magnetic states in small cells. Those phases were picked from lists of known and predicted crystals by earlier calculations and learned potentials' estimates, so one may have been missed. Unmeasured cells that seem to be only the host with a little of the guest weren't counted."], "on HSE06": ["Our DFT code then relaxed the perfect cell and one of the defect's structures in HSE06, on the same lattice but without dispersion forces. The perfect cell's atoms moved by up to 0.02 Å, which gained 0.02 eV, and the defect's structures were given the same moves beforehand. The valence-band top and the gap of 1.64 eV are HSE06's by our DFT code for the crystal's own cell, whose atoms were relaxed likewise, but on a k-mesh and with its symmetry kept. That widened the gap by 0.02 eV.", "At each structure's end our DFT code searched for a lower electronic state, with the net spin free. The atoms were held in that search, so it can miss a state that is lower only once they have moved. For the states that count it found none more than 0.03 eV lower.", "With r²SCAN+rVV10, VASP also relaxed the states that are stable or nearly so in a larger supercell, of 144 atoms whose images lie 15.3 Å apart, and corrected them likewise. That changed their energies by 0.00 eV at 0. In that cell they and the perfect crystal were last relaxed with four k-points in place of one, which by itself changed their energies by up to 0.01 eV. HSE06 wasn't run in that cell, and its energies at those charges are given the same changes. Any other charge takes the change of the nearest one that was repeated.", "The defect is neutral at every Fermi level, with no level found in the gap. No positive state was found to be stable in the gap. No negative state was found to be stable in the gap.", "Counting from the valence-band top, the study from r²SCAN+rVV10's energies, in HSE06's gap of 1.62 eV on r²SCAN's structure, has no level in the gap.", "At a charge of 0, it has 3 Ge at 2.70 to 2.75 Å, where S had 3 Ge at 2.41 to 2.44 Å.", "The defect's own relaxation in HSE06 gained 0.01 eV at 0."], "on DD-RSH-CAM": ["Our DFT code then relaxed the perfect cell and one of the defect's structures in DD-RSH-CAM, on the same lattice but without dispersion forces. The perfect cell's atoms moved by up to 0.01 Å, which gained 0.01 eV, and the defect's structures were given the same moves beforehand. The valence-band top and the gap of 1.57 eV are DD-RSH-CAM's by our DFT code for the crystal's own cell, whose atoms were relaxed likewise, but on a k-mesh and with its symmetry kept. That widened the gap by 0.01 eV. DD-RSH-CAM's share of exact exchange falls from 100% at short range to 9% at long range, which is the inverse of the crystal's electronic permittivity, and is half way between at 0.4 Å.", "At each structure's end our DFT code searched for a lower electronic state, with the net spin free. The atoms were held in that search, so it can miss a state that is lower only once they have moved. For the states that count it found none more than 0.03 eV lower.", "With r²SCAN+rVV10, VASP also relaxed the states that are stable or nearly so in a larger supercell, of 144 atoms whose images lie 15.3 Å apart, and corrected them likewise. That changed their energies by 0.00 eV at 0. In that cell they and the perfect crystal were last relaxed with four k-points in place of one, which by itself changed their energies by up to 0.01 eV. DD-RSH-CAM wasn't run in that cell, and its energies at those charges are given the same changes. Any other charge takes the change of the nearest one that was repeated.", "The defect is neutral at every Fermi level, with no level found in the gap. No positive state was found to be stable in the gap. No negative state was found to be stable in the gap.", "Counting from the valence-band top, the study from r²SCAN+rVV10's energies, in HSE06's gap of 1.6 eV, has no level in the gap.", "At a charge of 0, it has 3 Ge at 2.71 to 2.77 Å, where S had 3 Ge at 2.41 to 2.44 Å.", "The defect's own relaxation in DD-RSH-CAM gained 0.01 eV at 0."]}, "run_times": ["HSE06 single point, with a search for lower states, in our DFT code (64 atoms): 176 s on 8 vCPUs (AMD EPYC).", "HSE06 relaxation, with a search for lower states, in our DFT code, 2 runs (64 atoms): 109 to 229 s each on 8 vCPUs (AMD EPYC).", "HSE06 band edges of the host in our DFT code, 2 runs (16 atoms): 18 to 26 s each on 16 vCPUs (AMD EPYC).", "HSE06 relaxation of the host's own cell in our DFT code (16 atoms): 64 s on 8 vCPUs (Intel Xeon).", "DD-RSH-CAM single point, with a search for lower states, in our DFT code (64 atoms): 337 s on 8 vCPUs (AMD EPYC).", "DD-RSH-CAM relaxation, with a search for lower states, in our DFT code, 2 runs (64 atoms): 144 to 660 s each on 8 vCPUs (AMD EPYC, Intel Xeon).", "DD-RSH-CAM band edges of the host in our DFT code, 2 runs (16 atoms): 22 to 32 s each on 16 vCPUs (AMD EPYC).", "DD-RSH-CAM relaxation of the host's own cell in our DFT code (16 atoms): 215 s on 8 vCPUs (Intel Xeon).", "HSE06 single point of a reference in our DFT code, 2 runs (3 to 32 atoms): 22 to 44 s each on 8 vCPUs (AMD EPYC).", "r²SCAN+rVV10 single point, with a search for lower states, in our DFT code, 2 runs (64 atoms): 82 to 96 s each on 8 vCPUs (AMD EPYC, Intel Xeon).", "r²SCAN+rVV10 single point of a reference in our DFT code, 2 runs (3 to 32 atoms): 9 to 18 s each on 8 vCPUs (Intel Xeon)."]}